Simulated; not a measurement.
{"formula": "K2NaV5O14·5H2O", "space_group": "P-1", "property": "Bader charges", "method": {"name": "r²SCAN, with Bader's analysis of the density", "program": "our DFT code", "known_error": "In our tests on over 100 crystals, our DFT code's and VASP's mean charges of an element differed by 0.01 e in the median, and by about 0.3 e at most, in perchlorates, where our DFT code's match a calculation with all the electrons."}, "notes": ["Sites are numbered by element in the order of the structure's list, and are given only where an element's atoms differ by 0.05 e or more.", "A Bader charge is not an oxidation state: in a salt it's usually smaller, and in an alloy it also counts how the atoms share the space.", "Our own script averages the atoms' charges, and gives any maximum of the density on a bond between two like atoms of a non-metal or metalloid to those atoms.", "The remaining notes are on the crystal's structure and ground state.", "In a chromate or an alkali metal's vanadate, the gap in r²SCAN can be too wide, as four were by 15 to 23% in our tests."], "caution": "The crystal's structure or ground state is in some doubt; see the notes after the results.", "values": {"mean_charges_e": {"K": 0.9, "Na": 0.9, "V": 2.3, "O": -1.07, "H": 0.62}, "charges_of_unlike_sites_e": {"O1": -0.82, "O2": -1.26, "O3": -1.25, "O4": -1.24, "O5": -0.97, "O6": -1.03, "O7": -1.26, "O8": -1.06, "O9": -1.01, "O10": -1.04, "O11": -1.14, "O12": -1.24, "O13": -0.85, "O14": -0.78, "O15": -1.12, "O16": -1.31, "O17": -1.04, "O18": -1.05, "O19": -0.91}, "mean_basin_volumes_Å3": {"K": 20.8, "Na": 8.3, "V": 6.5, "O": 16.2, "H": 2.0}}, "structure": {"cell": {"a": 8.655, "b": 10.466, "c": 11.11, "alpha": 70.38, "beta": 87.69, "gamma": 63.53}, "sites": [["K", "2i", 0.1928, 0.2211, 0.4809], ["K", "2i", 0.2268, 0.7873, 0.938], ["Na", "2i", 0.0791, 0.3356, 0.1281], ["V", "2i", 0.1616, 0.7955, 0.272], ["V", "2i", 0.3084, 0.5118, 0.5144], ["V", "2i", 0.3725, 0.7925, 0.4939], ["V", "2i", 0.4697, 0.2252, 0.7631], ["V", "2i", 0.4689, 0.4945, 0.2601], ["O", "2i", 0.0307, 0.0931, 0.802], ["O", "2i", 0.0363, 0.8026, 0.7152], ["O", "2i", 0.031, 0.4891, 0.2493], ["O", "2i", 0.1067, 0.171, 0.0233], ["O", "2i", 0.1184, 0.6444, 0.4213], ["O", "2i", 0.1678, 0.8786, 0.3946], ["O", "2i", 0.2137, 0.4862, 0.9891], ["O", "2i", 0.2447, 0.6357, 0.2064], ["O", "2i", 0.2631, 0.3886, 0.6388], ["O", "2i", 0.2966, 0.872, 0.1763], ["O", "2i", 0.3166, 0.6325, 0.6114], ["O", "2i", 0.3459, 0.1749, 0.2632], ["O", "2i", 0.3382, 0.9, 0.5768], ["O", "2i", 0.3854, 0.1335, 0.8619], ["O", "2i", 0.3946, 0.3825, 0.4176], ["O", "2i", 0.431, 0.6196, 0.3957], ["O", "2i", 0.4422, 0.3806, 0.8248], ["O", "2i", 0.4827, 0.8607, 0.3643], ["O", "2i", 0.4987, 0.6137, 0.824], ["H", "2i", 0.0154, 0.0881, 0.3331], ["H", "2i", 0.1599, 0.1808, 0.9447], ["H", "2i", 0.0736, 0.4554, 0.7171], ["H", "2i", 0.0976, 0.5458, 0.2372], ["H", "2i", 0.1344, 0.7525, 0.673], ["H", "2i", 0.1828, 0.066, 0.0788], ["H", "2i", 0.2849, 0.4446, 0.9278], ["H", "2i", 0.3001, 0.456, 0.0599], ["H", "2i", 0.4045, 0.0635, 0.293], ["H", "2i", 0.4373, 0.2036, 0.2651]], "relaxed_in": "r²SCAN", "starting_structure": "a calculated one from the Materials Project"}, "ground_state": {"method": "r²SCAN", "program": "our DFT code", "energy_above_hull_meV_per_atom": 8, "magnetic_order": "none"}, "notes_on_the_results": {"notes": ["The basins leave out 2% of the cell, where the density is under 0.001 electrons per bohr³.", "The remaining notes are on the crystal's structure and ground state.", "The crystal's relaxation moved far from the starting structure."]}, "run_times": {"this_property": ["Our DFT code, r²SCAN single point with Bader charges (74 atoms, 60 k-points): 79 s on 16 vCPUs (AMD EPYC)."]}}